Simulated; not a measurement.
{"formula": "BaLaAs2S6", "space_group": "P2_1/c", "property": "spin–orbit splittings at the band edges", "method": {"name": "r²SCAN with spin–orbit coupling", "program": "dft", "known_error": "In our tests on 11 semiconductors with no atom heavier than tellurium, r²SCAN's split-off energies were typically 5% under the measured ones (in Carrier and Wei, arXiv:cond-mat/0403409), while its gaps are usually too narrow, and its spin splittings have had only one test against measurement (Sakano et al., arXiv:1205.3005)."}, "notes": ["The bands, and so the gap, were made self-consistent with spin–orbit coupling, with no atom moved.", "The crystal has an inversion, which with time reversal keeps every level twofold, so no band's spins are split.", "Coordinates of k are in the reciprocal axes of the conventional cell.", "The remaining notes are on the crystal's structure and ground state.", "The gap in r²SCAN+rVV10 is typically 20 to 30% too narrow, by our tests."], "structure": {"cell": {"a": 4.368, "b": 14.414, "c": 15.659, "beta": 93.63}, "sites": [["Ba", "4e", 0.2338, 0.1939, 0.1816], ["La", "4e", 0.2881, 0.1303, 0.9064], ["As", "4e", 0.3423, 0.5431, 0.8042], ["As", "4e", 0.3821, 0.6402, 0.0142], ["S", "4e", 0.1578, 0.0106, 0.0536], ["S", "4e", 0.2394, 0.1685, 0.3869], ["S", "4e", 0.2466, 0.6757, 0.7229], ["S", "4e", 0.2662, 0.7108, 0.4712], ["S", "4e", 0.2942, 0.0989, 0.5949], ["S", "4e", 0.3291, 0.5226, 0.2835]], "relaxed_in": "r²SCAN+rVV10", "starting_structure": "a guess, made by putting other elements into another crystal's structure, and relaxing or resizing it with learned potentials"}, "values": {"r²SCAN_gap_without_the_coupling_eV": 1.86, "r²SCAN_gap_with_the_coupling_eV": 1.85, "valence_top_at": "near k = (0.48, 0.01, 0.26)", "conduction_bottom_at": "near k = (0, 0.42, 0)", "valence_spin_splitting_meV": 0, "valence_spin_splitting_coefficient_α_eV_Å": 0, "conduction_spin_splitting_meV": 0, "conduction_spin_splitting_coefficient_α_eV_Å": 0}, "ground_state": {"method": "r²SCAN+rVV10", "program": "dft", "energy_above_hull_meV_per_atom": 0, "magnetic_order": "none"}, "notes_on_the_results": {"notes": ["Without the coupling, neither edge is a threefold level that lies clear of the other bands, so no split-off energy is given."]}, "run_times": {"this_property": ["r²SCAN single point, 2 runs (40 atoms): 11 s (12 k-points) and 21 s (40 k-points) on 16 vCPUs (AMD EPYC).", "r²SCAN single point with band energies, 3 runs (40 atoms, 12 k-points): from 27 s (bands at 33 k-points) to 42 s (bands at 40 k-points) on 16 vCPUs (AMD EPYC), summing to 1.7 min.", "r²SCAN+SOC single point with band energies (40 atoms, 12 k-points, with a search for the band edges over many further k-points): 89 s on 16 vCPUs (AMD EPYC).", "Together these used 59 vCPU-minutes."]}}